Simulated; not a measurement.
{"formula": "LuPt3", "space_group": "Pm-3m", "property": "relaxed structure and ground state", "method": {"name": "PBE+D3", "program": "dft", "in_general": "The crystal is relaxed with density functional theory in a plane-wave PAW code, using PBE+D3, with spin. That is PBE, a GGA functional, with the D3(BJ) correction for dispersion forces. DFT starts from a learned potential's guess (PET-MAD or PET-OMat) where that lies near the starting structure, and from the starting structure too where the guess goes far. A few collinear magnetic orders are tried wherever a moment survives, and the relaxation keeps the starting symmetry unless such an order lowers it. All this is at 0 K, for perfectly ordered crystals, without zero-point energy, spin–orbit coupling or a Hubbard U."}, "structure": {"cell": {"a": 4.036}, "sites": [["Lu", "1a", 0, 0, 0], ["Pt", "3c", 0, 0.5, 0.5]], "relaxed_in": "PBE+D3", "starting_structure": "a measured one from the Crystallography Open Database", "before_relaxation": {"space_group": "Pm-3m", "cell": {"a": 4.027}, "sites": [["Lu", "1a", 0, 0, 0], ["Pt", "3c", 0, 0.5, 0.5]]}}, "values": {"volume_Å3_per_atom": 16.44, "density_g_per_cm3": 19.2, "formation_energy_eV_per_atom": -1.043, "band_gap_eV": 0.0, "magnetic_order": "none"}, "measured": ["Measured at an unlisted temperature: a = 4.027 Å (Erdmann and Keller, Journal of Solid State Chemistry 7, 40, 1973; COD 1523563). The relaxed volume is 0.7% larger."], "notes_on_the_results": {"notes": ["Relaxed LuPt₃: space group Pm-3m, 4 atoms in the primitive cell, 16.44 Å³ per atom, 19.20 g/cm³", "Neighbours: Lu has 12 Pt at 2.85 Å [cuboctahedron]. Pt has 4 Lu at 2.85 Å and 8 Pt at 2.85 Å [cuboctahedron].", "Formation energy: −1.043 eV per atom, from hcp Lu (space group P6_3/mmc) and fcc Pt (space group Fm-3m).", "Magnetism: no moments. No lower state came from starting with parallel spins.", "Band gap (PBE+D3): none, so it is a metal. The density of states at the Fermi level, averaged over about 0.1 eV, is 0.77 per eV per atom."]}, "run_times": {"this_calculation": ["PBE+D3 single point, 4 runs (4 atoms): from 3 s (128 k-points, spin-polarised) to 6 s (500 k-points, spin-polarised, light settings) on 4 vCPUs, summing to 17 s.", "PBE+D3 relaxation, 2 runs (4 atoms, 5 steps): 7 s (9×9×9 k-mesh) and 30 s (3,456 k-points) on 4 vCPUs (Intel Xeon).", "PBE+D3 single point with band energies (4 atoms, 686 k-points, bands at 140 k-points): 10 s on 4 vCPUs (Intel Xeon).", "s-dftd3, D3 dispersion energies at several volumes (4 atoms): 1 s on 4 vCPUs (AMD EPYC).", "Together these used 4.3 vCPU-minutes."]}}